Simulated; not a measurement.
{"formula": "SrVSiO5", "space_group": "C2/c", "property": "magnetic ground state among collinear orders", "method": {"name": "r²SCAN+U (U = 1 eV on V)", "program": "dft", "known_error": "On oxides and halides with a U in our tests, it told rightly whether a magnet has a net moment or is an antiferromagnet in 158 of 184, missed measured ordered moments by 0.3 μB on average, and gave an order to 10 of 11 that really have none. Its competing phases and elements may have used one too. Put on one zero, their energies agreed within 0.13 meV per atom in nine of ten, but about one magnetic run in fifty ended in another state."}, "notes": ["The moments are spins alone, and a site's is that within a sphere whose radius is about 0.4 of its atom's shortest bond.", "A label such as O1 counts that element's sites, in the structure's order.", "A U can give moments to a compound with one d electron that really has none, as it does the metal SrVO₃, and VO₂, whose ions really pair."], "caution": "Some of these results are doubtful; see the notes after them.", "values": {"magnetic_order": "antiferromagnetic", "kind_of_order_is_decided_in_this_method": true, "net_moment_μB_per_formula_unit": 0.0, "site_moments_μB": {"V": [0.79, -0.79], "O1": [0.08, -0.08]}, "list_of_orders": [{"order": "the ground state's order (spins opposed in none of the V–V pairs at 3.49 Å, all at 5.56 Å and all at 5.82 Å)", "energy_meV_per_magnetic_atom": -1.1}, {"order": "spins opposed in none of the V–V pairs at 3.49 Å, half at 5.56 Å and half at 5.82 Å", "energy_meV_per_magnetic_atom": -0.5}, {"order": "parallel spins", "energy_meV_per_magnetic_atom": 0}, {"order": "spins opposed in half of the V–V pairs at 3.49 Å, all at 5.56 Å and half at 5.82 Å", "energy_meV_per_magnetic_atom": 2.1}, {"order": "spins opposed in all of the V–V pairs at 3.49 Å, all at 5.56 Å and none at 5.82 Å", "energy_meV_per_magnetic_atom": 4.5}]}, "structure": {"cell": {"a": 6.655, "b": 8.904, "c": 6.986, "beta": 113.24}, "sites": [["Sr", "4e", 0, 0.3337, 0.25], ["V", "4a", 0, 0, 0], ["Si", "4e", 0, 0.6873, 0.25], ["O", "4e", 0, 0.0552, 0.25], ["O", "8f", 0.0948, 0.2073, 0.6118], ["O", "8f", 0.1893, 0.4249, 0.9057]], "relaxed_in": "r²SCAN+U (U = 1 eV on V)", "starting_structure": "a calculated one from the Alexandria database"}, "ground_state": {"method": "r²SCAN+U", "program": "dft", "energy_above_hull_meV_per_atom": 11}, "notes_on_the_results": {"notes": ["By their coarse meshes of k-points, the list's energies can be several meV off.", "Spins are parallel out to 3.49 Å, and opposed in all of the V–V pairs at 5.56 Å and in all at 5.82 Å. The spins form alternating (010) layers, 4.5 Å apart. The pairs that O bridges at over 140° are V–O–V at 3.49 Å (149°), all parallel.", "This is the lowest state found from 11 collinear starts. The list's distances and energies, per V, are from rougher runs with fewer k-points, on the structure relaxed from parallel spins. With the full k-points, and relaxed only where that promised a gain, this state lies 1.1 meV per V below parallel spins. Relaxing this order promised next to no gain, so its structure is the one to which the parallel start relaxed. The list leaves out further states, from +2.9 up.", "The electrons with a U may settle in several states, and this is the lowest that a search found in this cell."]}}